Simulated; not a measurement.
{"formula": "Sc4RuCu3", "space_group": "P4/mmm", "property": "orbital make-up of the electronic states", "method": {"name": "r²SCAN, with Löwdin's projections of the states", "program": "our DFT code", "known_error": "In our tests on 61 crystals, our DFT code and VASP agreed within 0.05 eV on a centre and 1 point on a share nine times in ten, but another choice of orbitals often changes a share by 10 to 60% of itself, and typically moves a centre by 0.1 eV, or by 0.3 for an early metal's d and 0.7 for a metal's p."}, "notes": ["Our DFT code projects the states on free atoms' orbitals, made orthogonal by Löwdin's method, and our own script averages over energy, so counts and shares are approximate.", "A shell's centre is the mean energy of the middle 80% of its filled states, over all its element's atoms, and its marks are the means around their 10% and 90% points. Its count includes its share of the bonds, so a formally empty shell has one too.", "Energies are from the Fermi level, and states are counted down to −12 eV, or −17 for Sc 3d. A shell may have gaps between its marks, so its centre is a mean and needn't be a level. Weight in a distant band can pull a mark far out, and the centre too.", "Densities of states are of both spins, and are converged to about 5%, except beside narrow peaks and in dips. Those at the Fermi level are averaged over about 0.1 eV, so beside a steep edge they take in its tail.", "The rest of the states lies in shells that aren't named, such as most elements' outer s, or in no orbital, as between the atoms. Most metals' empty p shells aren't projected on, so their neighbours' counts and shares take in part of that weight.", "The d shell of Sc is wide enough to take in part of the neighbours' states, so its weight in the filled states and at the Fermi level can be too high."], "values": {"filled_shells": {"Sc 3d": {"electrons_per_atom": 1.9, "centre_eV": -1.97, "lower_mark_eV": -4.0, "upper_mark_eV": -0.3}, "Ru 4d": {"electrons_per_atom": 7.6, "centre_eV": -2.06, "lower_mark_eV": -3.4, "upper_mark_eV": -1.1}, "Cu 3d": {"electrons_per_atom": 9.7, "centre_eV": -3.38, "lower_mark_eV": -3.9, "upper_mark_eV": -2.8}}, "states_at_the_fermi_level_per_eV_per_atom": 0.64, "mean_states_per_eV_per_atom_in_ranges_from_the_fermi_level": {"−1.5 to 0 eV": 0.66, "−0.3 to 0 eV": 0.64, "0 to 0.3 eV": 0.66, "0 to 1.5 eV": 0.71}, "shares_at_the_fermi_level_percent": {"Sc 3d": 55, "Cu 3d": 7, "Ru 4d": 5, "the rest": 33}, "states_at_the_fermi_level_per_eV_per_atom_of_its_element": {"Sc 3d": 0.7, "Ru 4d": 0.28, "Cu 3d": 0.12}}, "structure": {"cell": {"a": 3.232, "c": 12.88}, "sites": [["Sc", "2g", 0, 0, 0.1194], ["Sc", "2g", 0, 0, 0.3741], ["Ru", "1c", 0.5, 0.5, 0], ["Cu", "1d", 0.5, 0.5, 0.5], ["Cu", "2h", 0.5, 0.5, 0.2488]], "relaxed_in": "r²SCAN", "starting_structure": "a calculated one from the Alexandria database"}, "ground_state": {"method": "r²SCAN", "program": "our DFT code", "energy_above_hull_meV_per_atom": 1, "magnetic_order": "none"}, "notes_on_the_results": {"notes": ["Within 1.5 eV of the Fermi level the density of states, per eV and atom and averaged over about 0.1 eV, is highest (1.12) at +0.65 eV. It stays above half of that from −0.28 to +1.03 eV. Within 1.5 eV of the Fermi level it is lowest (0.41) at +1.25 eV."]}, "run_times": {"this_property": ["Our DFT code, r²SCAN single point with density of states (8 atoms, 363 k-points, 2,000-point k-mesh for the density of states): 34 s on 4 vCPUs (AMD EPYC)."]}}